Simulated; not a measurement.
{"formula": "BaAgF6", "space_group": "P-1", "property": "vacancy", "of": {"defect": "Ag vacancy", "charge": 0}, "method": {"name": "r²SCAN supercell, relaxed in a fixed cell", "program": "dft", "known_error": "In 25 pure metals the vacancy's energy was 0.3 eV from the measured one on average and up to 1.1 eV off, and five vacancies other than O's in compounds with a gap were 0.2 to 1.1 eV too low; no alloy or metallic compound was checked, and of magnetic compounds only two oxides, whose O vacancies were 0.3 and 0.9 eV too high."}, "notes": ["It is in an antiferromagnetic supercell of 64 atoms that repeats every 10.0 Å.", "In the compound the chemical potential of Ag is at most its element's, and wherever it is lower, the vacancy costs less by as much.", "Only the neutral defect was calculated, though in a crystal with a gap a charged one may cost less.", "The remaining notes are on the crystal's structure and ground state.", "r²SCAN can choose the wrong magnetic order, or give one to a crystal that really has none."], "caution": "Some of these results are doubtful; see the notes after them.", "structure": {"cell": {"a": 4.714, "b": 4.982, "c": 5.074, "alpha": 96.58, "beta": 98.62, "gamma": 98.28}, "sites": [["Ag", "1a", 0, 0, 0], ["Ba", "1h", 0.5, 0.5, 0.5], ["F", "2i", 0.067, 0.7573, 0.6559], ["F", "2i", 0.2308, 0.3328, 0.9407], ["F", "2i", 0.3413, 0.9388, 0.2304]], "relaxed_in": "r²SCAN", "starting_structure": "a calculated one from the Open Quantum Materials Database"}, "values": {"formation_energy_with_its_atom_put_in_its_element_eV": 7.18, "the_same_with_no_atom_moved_eV": 9.0, "element_as": "fcc Ag (space group Fm-3m)", "change_of_net_moment_muB": 1.0}, "ground_state": {"method": "r²SCAN", "program": "dft", "energy_above_hull_meV_per_atom": 0, "magnetic_order": "antiferromagnetic"}, "notes_on_the_results": {"notes": ["Those differ slightly, which adds to the error of any difference between the runs, and can by itself fail a check.", "Relaxing moves the nearest atoms: 6 F by between 0.57 Å inwards and 0.53 Å outwards. That counts only the distance from the site, and the whole move is up to 2.68 Å. The distances that shorten by 0.4 Å or more, to under 3.6 Å, are 1 Ba–F from 5.48 to 2.73 Å, 1 Ba–F from 4.06 to 3.55 Å, 1 Ba–F from 4.71 to 3.57 Å, 1 F–F from 2.65 to 1.69 Å, 1 F–F from 2.80 to 1.70 Å, 1 Ag–F from 4.18 to 3.36 Å and 14 more, which may include new bonds.", "The crystal's gap in r²SCAN is 0.72 eV, and the vacancy leaves no level deep in it, and no free electrons or holes. Its empty levels lie down to about 0.1 eV under the conduction band.", "A learned potential (PET-OMat) gave DFT its first guess. It also pushed the atoms around this vacancy to look for other minima, and the lowest that it reached in that way led DFT to the form that counts. Such a search can miss a still lower one. Also relaxed: the same site from its first guess, 0.38 eV higher (its largest move is F's 0.71 Å).", "The remaining notes are on the crystal's structure and ground state.", "Without a U, the gap in r²SCAN of a compound with moments on an open d shell can be several times too narrow."]}, "run_times": {"this_property": ["The learned potential PET-OMat, relaxations of a supercell with a vacancy (63 atoms, 1 defect position): 62 s on 16 vCPUs (Intel Xeon).", "r²SCAN relaxation in a fixed cell (63 atoms, 12 k-points, spin-polarised, 36 steps): 79 min on 16 vCPUs (Intel Xeon).", "r²SCAN relaxation in a fixed cell, 3 runs (12 k-points, spin-polarised): from 81 s (64 atoms, 7 steps) to 3.0 min (63 atoms, 16 steps) on 16 vCPUs, summing to 5.8 min.", "r²SCAN single point, 4 runs (spin-polarised): from 19 s (16 atoms, 192 k-points) to 3.0 min (63 atoms, 48 k-points) on 16 vCPUs, summing to 5.5 min.", "Together these used 24 vCPU-hours.", "Its runs, timed or not, include those on the perfect crystal, but not any shared ones behind its element's energy."]}}